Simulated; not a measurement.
{"material": "amorphous Ta₆₂Hf₂₈Zr₁₀ oxide", "family": "amorphous high-κ oxides", "design": {"base": "Ta", "second": "Hf", "second_percent": 28, "third": "Zr", "third_percent": 10, "fourth": null, "fourth_percent": 0, "nitrogen": 0}, "nominal_atomic_percent": {"Hf": 8.46, "O": 69.79, "Ta": 18.73, "Zr": 3.02}, "method": "One cell of this glass, which learned potentials quenched from the melt and DFT then relaxed. One cell's values scatter about the glass's. Springs kept the hot anions from pairing. So fast a quench leaves more disorder than a real glass has, and the composition may really crystallise or unmix. VASP then calculated the cells in r²SCAN+rVV10 at one k-point, without spin. A cell counts as relaxed if no force is over 0.15 eV/Å. A learned potential proposes how the ions follow a strain or a field, and directions in which it slides are pinned. That can leave one cell's modulus a fifth too high. The moduli are Voigt's averages, an upper bound. Neighbours are counted within 1.32 times the cation's usual distance to its three nearest anions, and their means are over the cations. The mean bond length averages each kind of bond's median. The formation energy is from the elements' crystals and molecules, whose runs had their own cutoff and k-meshes, with no correction. The electrons' responses are plain r²SCAN's. The spectrum is of independent electrons on a finer mesh, with the empty bands raised by HSE06's shift. Tauc's line is fitted where α is 30,000 to 200,000 per cm, and no gap is given where it ends well below the cells' lowest transitions. The index is at 633 nm, from ε∞ in a finite field, with that spectrum's dispersion.", "check_against_measurements": {"summary": "Against measurements on dense films and bulk glasses of oxides and oxynitrides, this method's mean error, and its root-mean-square error in a change, were: density 1% low and 5% (45 cases); Young's modulus 18% low and 21% (29 cases); index 1% high and 3% (34 cases); dielectric constant κ 3% low and 37% (76 cases); Tauc gap 13% low and 23% (31 cases, and 1 with no value). Over amorphous materials of all sorts, they were 1% high and 2% for 50 bond lengths, and 1% high and 13% for 53 coordination numbers. No formation energy or thermal conductivity was compared.", "properties": {"density": {"bar": "met", "least_change_taken_as_resolved": "12%"}, "Young's modulus": {"bar": "missed, with an error in a change of 21% (23% among films), against a bar of 11% and 64% for predicting no change", "least_change_taken_as_resolved": "26%"}, "refractive index": {"bar": "missed, with an error in a change of 4.1% among films, against a bar of 3.5% and 19% for predicting no change", "least_change_taken_as_resolved": "7%"}, "dielectric constant κ": {"bar": "missed, with an error in a change of 37% (45% among films), against a bar of 15% and 90% for predicting no change", "least_change_taken_as_resolved": "57%"}, "Tauc gap": {"bar": "missed, with an error in a change of 23%, against a bar of 9% and 39% for predicting no change", "least_change_taken_as_resolved": "26%"}, "mean bond length": {"bar": "missed, with an error in a change of 2.7% among films, against a bar of 2% and 22% for predicting no change", "least_change_taken_as_resolved": "4%"}, "mean coordination number": {"bar": "missed, with an error in a change of 13% (15% among films), against a bar of 10% and 69% for predicting no change", "least_change_taken_as_resolved": "17%"}}}, "atoms_in_the_cell": {"Hf": 9, "O": 69, "Ta": 18, "Zr": 3}, "density_g_per_cm3": 7.81, "youngs_modulus_gpa": 103.364, "mean_coordination": 6.0, "mean_bond_length_angstrom": 2.03, "formation_energy_ev_per_atom": -3.266, "static_dielectric_constant": 16.749, "refractive_index": 2.076, "tauc_gap_ev": 4.843, "bulk_modulus_gpa": 78.01, "shear_modulus_gpa": 40.403, "electronic_dielectric_constant": 4.154, "hse06_gap_between_levels_at_gamma_ev": 4.636, "failures": [], "structure_from_the_learned_potential": {"cubic_cell_side_angstrom": 11.159, "positions_angstrom": {"Hf": [[4.534, 4.522, 2.683], [6.769, 6.931, 4.667], [10.61, 5.536, 10.484], [1.598, 2.81, 1.299], [6.398, 9.278, 1.799], [4.973, 9.66, 4.909], [8.985, 9.8, 4.457], [8.883, 7.333, 7.286], [2.945, 6.735, 4.681]], "O": [[9.587, 2.655, 6.503], [3.836, 2.866, 6.389], [10.73, 1.17, 9.025], [4.668, 8.51, 0.981], [4.645, 1.057, 8.106], [6.618, 3.124, 6.08], [3.568, 3.19, 1.614], [8.29, 5.224, 10.953], [1.849, 8.094, 1.816], [3.564, 4.646, 4.563], [9.329, 6.926, 9.394], [4.841, 6.392, 5.784], [2.645, 7.77, 10.317], [1.089, 3.642, 7.906], [9.221, 0.106, 1.357], [7.18, 10.87, 5.048], [8.689, 4.57, 4.699], [1.861, 1.612, 10.781], [4.985, 2.436, 3.56], [3.746, 6.394, 2.684], [0.926, 4.004, 10.866], [7.794, 4.13, 8.353], [9.979, 3.579, 9.755], [2.136, 1.409, 8.378], [3.572, 10.394, 9.98], [10.86, 6.832, 0.78], [9.834, 0.483, 3.911], [7.518, 6.381, 2.888], [11.0, 1.936, 1.411], [6.711, 10.649, 0.32], [10.595, 2.665, 3.913], [1.359, 1.25, 5.813], [6.1, 3.599, 10.301], [2.099, 6.315, 6.522], [9.054, 10.189, 9.747], [5.838, 6.383, 9.616], [5.933, 8.492, 6.271], [8.014, 9.491, 2.858], [4.003, 5.557, 0.243], [0.545, 6.071, 8.929], [7.249, 7.88, 8.425], [1.134, 6.557, 3.873], [10.609, 8.997, 3.454], [4.041, 7.895, 8.129], [5.778, 8.321, 3.609], [10.004, 11.078, 6.341], [8.295, 2.227, 0.607], [4.841, 5.056, 7.821], [0.955, 9.643, 9.009], [10.007, 6.253, 3.201], [8.427, 7.974, 5.335], [4.711, 1.175, 0.484], [3.003, 10.22, 7.226], [9.823, 5.525, 7.02], [3.317, 8.658, 4.777], [6.072, 4.837, 4.25], [1.098, 4.338, 2.508], [5.193, 10.81, 2.915], [0.385, 4.501, 5.439], [9.398, 3.937, 2.209], [10.21, 8.679, 7.275], [2.402, 1.064, 2.379], [7.712, 2.312, 3.416], [6.281, 4.226, 1.744], [4.537, 0.461, 5.384], [3.439, 3.385, 9.589], [7.414, 8.012, 0.463], [7.224, 5.959, 6.566], [7.84, 1.523, 9.422]], "Ta": [[5.565, 7.077, 7.591], [8.245, 0.274, 10.912], [9.442, 1.778, 2.349], [7.617, 6.88, 10.238], [0.771, 2.508, 9.431], [10.885, 4.658, 3.701], [0.122, 7.548, 2.549], [7.707, 4.534, 2.898], [3.306, 7.342, 0.886], [0.702, 5.309, 7.198], [2.749, 9.176, 8.946], [3.23, 0.928, 6.844], [4.708, 4.671, 9.856], [4.204, 1.224, 2.256], [8.101, 3.264, 10.08], [10.717, 1.446, 5.455], [8.392, 4.119, 6.561], [4.888, 4.288, 5.952]], "Zr": [[6.407, 1.485, 4.752], [10.425, 10.379, 8.318], [3.759, 1.295, 9.868]]}}, "structure_relaxed_by_dft": {"cubic_cell_side_angstrom": 10.989, "positions_angstrom": {"Hf": [[4.695, 4.432, 2.503], [6.349, 7.09, 4.639], [10.551, 5.497, 10.302], [1.465, 2.788, 1.578], [6.451, 9.1, 1.987], [4.174, 9.312, 5.375], [9.05, 9.842, 4.887], [8.727, 7.213, 7.032], [2.56, 6.346, 4.391]], "O": [[9.257, 2.561, 6.188], [3.607, 2.885, 6.431], [10.369, 0.941, 9.386], [4.671, 8.447, 1.115], [4.632, 1.108, 8.015], [6.394, 3.174, 5.862], [3.482, 3.21, 1.541], [8.32, 5.286, 10.814], [1.879, 7.648, 2.288], [3.559, 4.386, 4.295], [9.323, 6.882, 9.081], [4.616, 6.231, 5.71], [2.503, 7.692, 10.432], [0.745, 3.235, 7.899], [9.319, 10.972, 1.202], [7.597, 10.98, 5.653], [8.622, 4.599, 4.491], [1.947, 1.629, 10.826], [5.145, 2.443, 3.387], [3.942, 6.308, 2.792], [0.992, 4.078, 10.775], [7.765, 4.09, 8.186], [9.829, 3.552, 9.702], [2.006, 1.126, 8.336], [3.524, 10.174, 9.881], [10.752, 6.991, 0.639], [9.976, 0.534, 3.879], [7.118, 6.984, 2.728], [10.749, 2.098, 0.764], [6.747, 10.441, 0.407], [10.986, 2.529, 3.258], [1.615, 1.295, 5.541], [5.99, 3.515, 10.157], [2.087, 5.585, 6.239], [8.794, 9.82, 9.394], [5.861, 6.263, 9.555], [5.628, 8.357, 6.356], [7.635, 10.056, 3.315], [4.044, 5.516, 0.379], [0.658, 5.858, 8.656], [7.149, 7.77, 8.245], [0.48, 6.34, 4.156], [10.21, 8.881, 3.299], [3.837, 7.507, 8.173], [5.332, 8.598, 3.823], [10.32, 0.213, 6.327], [8.165, 2.106, 0.556], [4.828, 4.897, 7.745], [0.876, 9.211, 8.716], [9.536, 6.113, 2.731], [8.113, 7.925, 5.167], [4.775, 1.258, 0.44], [3.13, 9.921, 7.116], [9.708, 5.432, 6.714], [2.661, 8.2, 4.905], [6.15, 5.038, 4.023], [1.15, 4.658, 2.439], [5.279, 10.838, 2.689], [0.248, 3.798, 5.265], [9.266, 3.851, 2.181], [9.78, 8.841, 6.729], [2.338, 1.126, 2.502], [7.841, 1.914, 3.247], [6.491, 4.383, 1.589], [4.407, 0.322, 5.261], [3.337, 3.339, 9.426], [7.538, 8.047, 0.472], [7.054, 5.937, 6.441], [7.693, 1.477, 9.197]], "Ta": [[5.481, 6.849, 7.583], [8.223, 0.164, 10.622], [9.402, 1.666, 2.148], [7.655, 6.923, 10.057], [0.591, 2.361, 9.666], [10.61, 4.546, 3.555], [10.942, 7.436, 2.499], [7.747, 5.115, 2.74], [3.343, 7.231, 1.072], [0.589, 4.886, 7.062], [2.698, 8.909, 8.89], [3.202, 0.994, 6.785], [4.601, 4.596, 9.73], [4.161, 1.322, 2.19], [7.936, 3.18, 9.92], [10.828, 1.699, 5.213], [8.085, 3.973, 6.329], [4.735, 4.186, 5.796]], "Zr": [[6.544, 0.736, 4.182], [10.313, 10.275, 8.156], [3.706, 1.241, 9.768]]}}, "run_times": ["melt and quench on the learned potential PET-MAD-S 1.6 (with VASP's single points, to correct its pressure), 6 runs (96 to 103 atoms): 6,347 to 7,674 s each on 4 vCPUs (AMD EPYC).", "r²SCAN+rVV10 relaxation in VASP, 6 runs (96 to 103 atoms): 267 to 2,625 s each on 16 vCPUs (AMD EPYC, Intel Xeon).", "r²SCAN response to a field in VASP, 4 runs (96 to 103 atoms): 1,838 to 2,195 s each on 16 vCPUs (AMD EPYC).", "r²SCAN+rVV10 force constants in VASP, 4 runs (96 to 103 atoms): 531 to 863 s each on 16 vCPUs (AMD EPYC).", "r²SCAN+rVV10 elastic constants in VASP, 6 runs (96 to 103 atoms): 1,015 to 1,572 s each on 16 vCPUs (AMD EPYC, Intel Xeon).", "HSE06 levels in VASP, 4 runs (96 to 103 atoms): 235 to 398 s each on 16 vCPUs (AMD EPYC, Intel Xeon).", "r²SCAN optical spectrum in VASP, 4 runs (96 to 103 atoms): 697 to 899 s each on 16 vCPUs (AMD EPYC)."]}